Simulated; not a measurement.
{"reaction": "Zr(MeCp)(OMe)3 → Zr(MeCp)(OMe)2 + OMe", "what": "Loss of OMe from trimethoxo(methylcyclopentadienyl)zirconium as a radical, in the gas", "ligands": {"MeCp": "methylcyclopentadienyl", "OMe": "methoxo"}, "about": "Each species is calculated as one uncharged molecule in vacuum, in its lowest form found, whatever its form in a real solid, liquid or vapour. Molecules are chosen to fill series, and some have never been made.", "series": ["Loss of OMe from M(MeCp)(OMe)3 as a radical, in the gas", "Loss of X from Zr(MeCp)X3 as a radical, in the gas", "Loss of OMe from Zr(OMe)3Z as a radical, in the gas"], "method": {"program": "The DFT code, in Gaussian basis sets, with all electrons and scalar relativity (X2C).", "structures": "Shapes, conformers and spins were searched with the learned potential OrbMol-v2. The lowest few of each spin were then relaxed in PBE0-D3(BJ), which also gave the harmonic vibrations. That used x2c-TZVPPall on C and H, and the energies' basis on other atoms.", "energies": "Single points on those structures, each with a search for lower electronic states, in x2c-TZVPPall (quadruple zeta from K on) with added diffuse functions, and with no counterpoise correction. Open shells are unrestricted, and so is a singlet where that lowers it. Each species has the spin that is lowest in ωB97M-V, which is the main method. ωB97M(2) is a double hybrid. Its second-order term can fail badly for a partly filled d shell, above all in the first row.", "CCSD(T)": "On restricted Hartree–Fock orbitals, in x2c-TZVPPall, plus MP2's change on going to x2c-QZVPPall with added diffuse functions. Hf to Hg instead have cc-pwCVTZ-PP and cc-pwCVQZ-PP, with core potentials. The valence is correlated, with any shells just under it, and the rest is frozen. It isn't extrapolated to a complete basis.", "thermal_terms": "An ideal gas at 1 bar, of rigid rotors with PBE0-D3(BJ)'s unscaled harmonic vibrations. The entropy of modes under about 100 cm⁻¹ is damped by Grimme's formula. Only one conformer counts, so entropies and free energies of floppy molecules are rough. All the methods share these terms, and the spin–orbit shift.", "charges_and_bond_orders": "Intrinsic charges and spin populations come from the DFT code's own form of intrinsic atomic orbitals, and bond orders are Wiberg–Mayer indices in similar orbitals.", "spin_orbit_coupling": "Its shift is that of self-consistent two-component PBE0, in a triple-zeta basis with spin–orbit core potentials on heavy atoms. A light degenerate radical has its first-order lowering instead, and a free F, Cl or Br atom has its hydride's shift plus that lowering (an atom's from the DFT code's built-in PBE atom)."}, "check_against_measurements": "This reaction counts as unchecked, as the check had too few cases like it. On 30 measured transition metals' bond enthalpies (nearly all to F, Cl or methyl, and none of them to Zr or Hf), ωB97M-V is off by a mean of 18 kJ/mol (4.8%), and passes the marks that were set beforehand.", "check_of_the_search": "Of 139 random reactions that were searched again, with 2.5 times the effort and other random starts, 0 of 263 species and 2 of 32 saddles came out over 4 kJ/mol lower. The largest fall in a barrier was 41 kJ/mol (13%). The reaction enthalpies moved by a mean of 0.1 kJ/mol (0.04%). That leaves out 1 whose repeat hadn't ended.", "products_less_reactants": {"enthalpy_at_298_K_kJ_per_mol": {"ωB97M-V": 439.4, "PBE0-D3(BJ)": 422.3, "r²SCAN-D4": 421.8, "ωB97M(2)": 444.4, "CCSD(T)": 447.3}, "agreement": "The 5 values agree on its sign. They span 26 kJ/mol, or 6% of ωB97M-V's.", "its_parts_kJ_per_mol": {"ωB97M-V electronic energy": 453.3, "spin–orbit shift": -0.8, "PBE0-D3(BJ) zero-point energy": -14.6, "heating to 298 K": 1.5}, "PBE0-D3(BJ)_entropy_at_298_K_J_per_mol_K": 180, "ωB97M-V_Gibbs_energy_at_1_bar_kJ_per_mol": {"298 K": 386, "500 K": 347, "700 K": 309}, "D3(BJ)_dispersion's_part_of_PBE0's_value_kJ_per_mol": 14.0}, "the_broken_bond_in_PBE0-D3(BJ)": {"ligand": "OMe", "distances_Å": {"Zr–O": 1.938}, "bond_order": 0.95, "relaxed_force_constant_N_per_m": 328, "ligand's_intrinsic_charge_e": -0.39, "ligand's_Bader_charge_e": -0.66, "electronic_energy_to_part_the_unrelaxed_fragments_kJ_per_mol": 477, "their_relaxation_afterwards_kJ_per_mol": {"the rest": -37, "the ligand": -4}}, "ceilings_on_the_rate": {"method": "A rough ceiling, as no path was searched: the equilibrium constant, times the rate at which the two products would rejoin if every collision of hard spheres 5 Å across did so, and at most kT/h. A barrier to rejoining, a change of spin or the need to line up makes the real rate lower, perhaps by powers of ten. It's the forward rate alone, in the high-pressure limit, so a small molecule at a reactor's pressure can be far slower, and a surface far faster. The rates aren't checked against measurements, and an error of 10 kJ/mol changes one 8-fold at 300 °C. The methods share their entropies, whose error can be tenfold too, and isn't in the spread.", "200 °C": {"log10_of_the_rate_per_s": {"ωB97M-V": -29.0, "PBE0-D3(BJ)": -27.1, "r²SCAN-D4": -27.1, "ωB97M(2)": -29.6, "CCSD(T)": -29.9}, "spread_across_methods_in_powers_of_ten": 2.8, "in_ωB97M-V": {"set_by": "the products' parting", "ΔH_kJ_per_mol": 438, "log10_of_the_prefactor_of_exp(−ΔH/RT)_per_s": 19.3}}, "300 °C": {"log10_of_the_rate_per_s": {"ωB97M-V": -20.5, "PBE0-D3(BJ)": -19.0, "r²SCAN-D4": -18.9, "ωB97M(2)": -21.0, "CCSD(T)": -21.3}, "spread_across_methods_in_powers_of_ten": 2.3, "in_ωB97M-V": {"set_by": "the products' parting", "ΔH_kJ_per_mol": 437, "log10_of_the_prefactor_of_exp(−ΔH/RT)_per_s": 19.3}}, "400 °C": {"log10_of_the_rate_per_s": {"ωB97M-V": -14.6, "PBE0-D3(BJ)": -13.3, "r²SCAN-D4": -13.2, "ωB97M(2)": -15.0, "CCSD(T)": -15.2}, "spread_across_methods_in_powers_of_ten": 2.0, "in_ωB97M-V": {"set_by": "the products' parting", "ΔH_kJ_per_mol": 436, "log10_of_the_prefactor_of_exp(−ΔH/RT)_per_s": 19.3}}}, "species": [{"species": "Zr(MeCp)(OMe)3", "name": "trimethoxo(methylcyclopentadienyl)zirconium", "formula": "C9H16O3Zr", "spin": "singlet", "starts_relaxed": {"by the learned potential": 32, "by DFT, until clearly higher": 2}, "in_PBE0-D3(BJ)": {"bonds_to_the_centre": [{"ligand": "MeCp", "count": 1, "binds": "by 5 of its 5 possible donor atoms", "distances_Å": {"Zr–C": [2.525, 2.532, 2.533, 2.534, 2.545]}, "sum_of_those_bonds'_orders": 1.04, "ligand's_intrinsic_charge_e": -0.37}, {"ligand": "OMe", "count": 3, "distances_Å": {"Zr–O": 1.935}, "bond_order": 0.96, "relaxed_force_constant_N_per_m": 330, "ligand's_intrinsic_charge_e": -0.38}], "angles_degrees": {"MeCp–Zr–O": [112, 113], "O–Zr–O": [106]}, "centre's_charge_e": {"intrinsic": 1.52, "Bader": 2.5}, "dipole_moment_D": 1.44, "highest_filled_level_eV": -6.73, "orbital_gap_eV": 6.5, "zero_point_energy_kJ_per_mol": 619.4, "entropy_at_298_K_J_per_mol_K": 578, "strongest_harmonic_infrared_bands_[cm⁻¹,km/mol]": [[511, 229], [1207, 1255], [2984, 378], [3044, 211], [3060, 116]], "atoms_Å": "Zr 0.000 0.000 0.000; C -1.776 1.802 -0.144; C -0.937 1.997 -1.268; C -0.069 3.182 -1.534; C -1.102 0.873 -2.106; C -2.027 -0.008 -1.505; C -2.449 0.574 -0.292; H -1.866 2.478 0.693; H -0.635 3.973 -2.032; H 0.334 3.597 -0.610; H 0.771 2.921 -2.179; H -0.584 0.708 -3.039; H -2.343 -0.964 -1.897; H -3.141 0.139 0.415; C -1.465 -2.462 1.563; O -0.603 -1.521 1.033; H -2.497 -2.299 1.223; H -1.170 -3.474 1.263; H -1.462 -2.421 2.659; C 2.051 -0.985 -2.356; O 1.363 -0.669 -1.200; H 2.168 -2.070 -2.456; H 3.051 -0.537 -2.350; H 1.525 -0.621 -3.249; C 1.187 2.307 1.986; O 0.913 1.175 1.242; H 2.086 2.812 1.615; H 0.357 3.025 1.950; H 1.357 2.048 3.037"}}, {"species": "Zr(MeCp)(OMe)2", "name": "dimethoxo(methylcyclopentadienyl)zirconium", "formula": "C8H13O2Zr", "spin": "doublet", "⟨S²⟩_in_ωB97M-V": 0.752, "starts_relaxed": {"by the learned potential": 32, "by DFT, until clearly higher": 3}, "in_PBE0-D3(BJ)": {"bonds_to_the_centre": [{"ligand": "MeCp", "count": 1, "binds": "by 5 of its 5 possible donor atoms", "distances_Å": {"Zr–C": [2.481, 2.486, 2.5, 2.539, 2.547]}, "sum_of_those_bonds'_orders": 1.16, "ligand's_intrinsic_charge_e": -0.4}, {"ligand": "OMe", "count": 2, "distances_Å": {"Zr–O": 1.928}, "bond_order": 1.01, "relaxed_force_constant_N_per_m": 365, "ligand's_intrinsic_charge_e": -0.37}], "angles_degrees": {"MeCp–Zr–O": [120, 125], "O–Zr–O": [115]}, "centre's_charge_e": {"intrinsic": 1.14, "Bader": 1.96}, "centre's_intrinsic_spin_population": 1.0, "dipole_moment_D": 0.43, "highest_filled_level_eV": -4.16, "orbital_gap_eV": 3.18, "zero_point_energy_kJ_per_mol": 509.3, "entropy_at_298_K_J_per_mol_K": 525, "strongest_harmonic_infrared_bands_[cm⁻¹,km/mol]": [[510, 91], [1206, 690], [1228, 233], [2999, 262], [3061, 91]], "atoms_Å": "Zr 0.000 0.000 0.000; C -1.179 1.931 1.017; C -0.211 2.532 0.170; C 0.946 3.367 0.608; C -0.545 2.195 -1.153; C -1.722 1.406 -1.143; C -2.129 1.269 0.200; H -1.220 2.029 2.092; H 0.631 4.396 0.798; H 1.390 2.984 1.528; H 1.723 3.395 -0.156; H 0.020 2.474 -2.030; H -2.231 1.015 -2.010; H -2.985 0.712 0.550; C -1.418 -2.871 0.829; O -0.743 -1.714 0.479; H -1.278 -3.646 0.068; H -1.048 -3.262 1.783; H -2.494 -2.685 0.931; C 3.245 0.288 -0.543; O 1.908 0.025 -0.297; H 3.529 -0.050 -1.545; H 3.881 -0.230 0.183; H 3.456 1.362 -0.474"}}, {"species": "OMe", "name": "methoxyl radical", "formula": "CH3O", "smiles": "C[O]", "spin": "doublet", "⟨S²⟩_in_ωB97M-V": 0.754}], "run_times": ["search over shapes, conformers and spins, with the learned potential OrbMol-v2, 3 runs (5 to 29 atoms): 16 to 369 s each on 4 vCPUs (AMD EPYC).", "PBE0-D3(BJ) relaxations and vibrations, in the DFT code, 2 runs (24 to 29 atoms): 469 to 767 s each on 16 vCPUs (AMD EPYC).", "single points in four functionals, with PBE0's charges and bond orders, in the DFT code, 2 runs (24 to 29 atoms): 194 to 253 s each on 16 vCPUs (AMD EPYC).", "PBE0-D3(BJ) relaxations and vibrations, in the DFT code (5 atoms): 26 s on 4 vCPUs (AMD EPYC).", "single points in four functionals, with PBE0's charges and bond orders, in the DFT code (5 atoms): 17 s on 4 vCPUs (AMD EPYC).", "PBE0 single points without and with spin–orbit coupling, in the DFT code, 2 runs (24 to 29 atoms): 55 to 216 s each on 8 vCPUs (AMD EPYC).", "CCSD(T) in a triple-zeta basis, and MP2 in a quadruple-zeta one, in the DFT code, 2 runs (24 to 29 atoms): 73 to 102 s each on one H200.", "PBE0 single points without and with spin–orbit coupling, in the DFT code (5 atoms): 7 s on 4 vCPUs (AMD EPYC).", "CCSD(T) in a triple-zeta basis, and MP2 in a quadruple-zeta one, in the DFT code (5 atoms): 16 s on 4 vCPUs (AMD EPYC).", "PBE0-D3(BJ) single points of the two unrelaxed fragments, in the DFT code (24 atoms): 34 s on 8 vCPUs (AMD EPYC)."]}